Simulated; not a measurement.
{"formula": "NbC", "space_group": "Fm-3m", "property": "the elastic constants, and the bulk, shear and Young's moduli", "method": {"name": "small strains, starting from the crystal as relaxed in OFR2", "program": "VASP 6.6.1", "run_in": "OFR2", "as_run": ["VASP strained the relaxed crystal, in OFR2."], "in_general": "The cell is strained slightly along each independent direction, its atoms are relaxed, and the elastic constants are read from the stresses, in the ground state's own method and magnetic order. The moduli are Hill's means for a dense polycrystal at 0 K. They say how a perfect crystal gives at first, and nothing of when it yields or breaks. Our DFT code, VASP or ABINIT gives the forces and stresses, and our own scripts fit the constants to them. Outside our DFT code they also relax the atoms, and they correct VASP's stress for its cutoff."}, "notes": ["VASP strained the relaxed crystal, in OFR2."], "values": {"bulk_modulus_in_GPa": 310, "shear_modulus_in_GPa": 209, "Young's_modulus_in_GPa": 512}, "structure": {"cell": {"a": 4.476}, "sites": [["Nb", "4a", 0, 0, 0], ["C", "4b", 0.5, 0.5, 0.5]], "relaxed_in": "OFR2", "starting_structure": "a measured one from the Crystallography Open Database"}, "notes_on_the_results": {"notes": ["Elastic constants in GPa (atoms relaxed under strains of about 2%): C₁₁ = 677, C₁₂ = 127, C₄₄ = 174.", "A polycrystal, by Hill's mean: bulk modulus 310 GPa, shear modulus 209 GPa, Young's modulus 512 GPa, Poisson's ratio 0.23."]}, "run_times": {"this_calculation": ["The learned potential PET-OMat, finite-difference Hessian to precondition DFT's relaxation, 2 runs (2 atoms): 1 s each on 4 vCPUs (AMD EPYC).", "VASP, OFR2 relaxation in a fixed cell for the elastic constants, 2 runs (2 atoms, 26×26×26 k-mesh, 1 step): 5.9 to 6.9 min each on 16 vCPUs (Intel Xeon).", "Together these used 3.4 vCPU-hours."]}}